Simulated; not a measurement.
{"formula": "Gd2Sn2O7", "space_group": "Fd-3m", "property": "relaxed structure and formation energy", "method": {"name": "r²SCAN", "program": "dft", "known_error": "On oxides and halides in our tests, it missed measured formation enthalpies by 0.07 eV per atom and volumes by 1% on average. Its competing phases and elements may have used one too. Put on one zero, their energies agreed within 0.13 meV per atom in nine of ten, but about one magnetic run in fifty ended in another state."}, "notes": ["A learned potential took the relaxation's first steps, and DFT finished it. No distortion of lower symmetry was looked for, except any that an order of spins or orbitals brings, so the crystal may be unstable against one.", "The values with spin–orbit coupling rest on a further run, with no atom moved and the spins started along c. All the others leave it out.", "The hull is built from a list of measured and predicted phases of these elements, in the same method. Most of those were relaxed by a learned potential and then loosely by DFT, which in a few left the potential's cell as it was.", "A label such as O1 counts that element's sites, in the structure's order.", "Our list of phases has no other structure of this formula, so none was compared.", "The gap in r²SCAN is typically 20 to 30% too narrow, by our tests.", "r²SCAN can choose the wrong magnetic order, or give one to a crystal that really has none."], "structure": {"origin_choice": 2, "cell": {"a": 10.478}, "sites": [["Gd", "16c", 0, 0, 0], ["Sn", "16d", 0.5, 0.5, 0.5], ["O", "8a", 0.125, 0.125, 0.125], ["O", "48f", 0.4144, 0.125, 0.125]], "relaxed_in": "r²SCAN", "before_relaxation": {"source": "a calculated one from the Materials Project", "space_group": "Fd-3m", "origin_choice": 2, "cell": {"a": 10.489}, "sites": [["Gd", "16c", 0, 0, 0], ["Sn", "16d", 0.5, 0.5, 0.5], ["O", "8a", 0.125, 0.125, 0.125], ["O", "48f", 0.4142, 0.125, 0.125]]}}, "values": {"formation_energy_eV_per_atom": -2.802, "energy_above_hull_meV_per_atom": 0, "cohesive_energy_eV_per_atom": 5.93, "band_gap_eV": 3.61, "gap_is_direct": true, "least_direct_gap_eV": 3.61, "density_g_per_cm3": 7.67, "volume_Å3_per_atom": 13.07, "magnetic_order": "antiferromagnetic", "kind_of_order_is_decided_in_this_method": true, "net_moment_μB_per_formula_unit": 0.0, "formation_energy_with_spin_orbit_eV_per_atom": -2.797, "band_gap_with_spin_orbit_eV": 3.6, "dimensions_of_bonding": 3, "is_polar": false, "nearest_neighbours_Å": {"Sn–O": 2.06, "Gd–O": 2.27}, "neighbours": {"Gd": "8 O (2 at 2.27 and 6 at 2.53 Å)", "Sn": "6 O at 2.06 Å [SnO₆ octahedron, angles 81 to 99°]", "O1": "4 Gd at 2.27 Å", "O2": "2 Sn at 2.06 Å (128° apart) and 2 Gd at 2.53 Å"}, "shortest_distances_of_other_pairs_Å": {"Gd–Gd": 3.7, "Gd–Sn": 3.7, "Sn–Sn": 3.7}, "lowest_mixture_of_other_formulas": [{"formula": "SnO2", "space_group": "P4_2/mnm", "share_of_atoms": 0.545, "formation_energy_eV_per_atom": -1.869, "structure_is_from": "the Materials Project"}, {"formula": "Gd2O3", "space_group": "Ia-3", "share_of_atoms": 0.455, "formation_energy_eV_per_atom": -3.722, "structure_is_from": "the Materials Project"}], "energy_above_that_mixture_meV_per_atom": -91}, "measured": ["The measured magnetic order is antiferromagnetic, in the Palmer–Chalker state, with k = (0, 0, 0), at 0.1 K, by neutron diffraction, on a powder (Wills et al., arXiv:cond-mat/0602138, 2006).", "The measured Néel temperature is 1 K (quoted by Paddison et al., arXiv:1608.05062, 2016).", "The measured Weiss temperature is −8.6 K (quoted by Nallamuthu et al., arXiv:2402.14413, 2024).", "The measured effective moment of the f ion is 8.06 μB (quoted by Nallamuthu et al., arXiv:2402.14413, 2024).", "The measured heat capacity is 19.49 J/(K·mol of atoms), at 298.15 K, by adiabatic calorimetry (Pechkovskaya et al., 2022).", "The measured standard entropy is 23.65 J/(K·mol of atoms), with the magnetic entropy included, at 298.15 K, by relaxation and adiabatic calorimetry (Pechkovskaya et al., 2022).", "The measured linear thermal expansion is 7.99 × 10⁻⁶/K, at 299 K, by x-ray diffraction, on a powder (Khoroshilov et al., 2022).", "The measured hyperfine field of its Gd atoms is 30 T, at about 0.03 K, by Mössbauer spectroscopy (Bertin et al., arXiv:cond-mat/0110334, 2001).", "A real order can be non-collinear, or repeat over a longer distance than any of the few arrangements that are calculated.", "Measured: band gap 4.9 eV (experimental value quoted from Pei et al.)."], "notes_on_the_results": {"notes": ["Through its 8 O, Gd shares edges with 6 Gd and 6 Sn. Through its 6 O, Sn shares edges with 6 Gd, and corners with 6 Sn (Sn–O–Sn 128°).", "The formation energy is relative to ferromagnetic hcp Gd, grey Sn and O₂ molecules.", "The relaxed crystal is itself among the listed phases, one from the Materials Project, and the Materials Project or the COD lists a sample in its space group.", "The band gap is direct, at Γ."]}, "run_times": {"relaxation_and_ground_state": ["r²SCAN single point, 8 runs (22 atoms, spin-polarised): from 6 s (3×3×3 k-mesh, light settings) to 40 s (5×5×5 k-mesh) on 4 vCPUs, summing to 2.2 min.", "r²SCAN single point, 2 runs (44 atoms, 32 k-points, spin-polarised, light settings): 14 to 15 s each on 16 vCPUs (AMD EPYC).", "r²SCAN relaxation (22 atoms, 3×3×3 k-mesh, spin-polarised, 5 steps): 15 s on 4 vCPUs (Intel Xeon 6975P-C).", "r²SCAN single point with band energies (22 atoms, 5×5×5 k-mesh, bands at 51 k-points, spin-polarised): 4 s on one H100 GPU.", "r²SCAN single point with band energies, 2 runs (22 atoms, spin-polarised): 25 s (3×3×3 k-mesh, bands at 10 k-points) and 68 s (5×5×5 k-mesh, bands at 4 k-points) on 4 vCPUs (Intel Xeon).", "r²SCAN+SOC single point with band energies (22 atoms, 3×3×3 k-mesh, bands at 10 k-points): 99 s on 16 vCPUs (AMD EPYC).", "Together these used 50 vCPU-minutes and 4 s of an H100."]}}